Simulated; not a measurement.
{"formula": "PaI4", "space_group": "C2/c", "property": "altermagnetism and spin splitting", "method": {"name": "r²SCAN+rVV10", "program": "dft", "known_error": "Its classing of a given order agreed with a second analysis for all 137 antiferromagnets in our tests, so it is as sure as the calculated order and structure."}, "notes": ["These values belong to the calculated collinear order, which may well not be the real one, and another order would have others.", "The values leave out spin–orbit coupling.", "The remaining notes are on the crystal's structure and ground state.", "Few compounds of Pa have been made, so a missing competing phase is likelier than usual.", "A partly filled 5f shell has several states in r²SCAN, and a calculation can end in one that is up to 0.1 eV per atom above the lowest, with another gap and another ranking of the magnetic orders.", "The moments on protactinium are the spins alone, without the orbital moment, which opposes the spin and is usually as large or larger. The real moments on protactinium, and their order, may be quite different, or they may vanish.", "r²SCAN puts the filled 5f levels of protactinium too high and the empty ones too low, so the real gap may be much wider than r²SCAN's, as it was by 1.5 to 2 eV in our tests of three dioxides.", "With spin–orbit coupling a gap in r²SCAN+rVV10 is usually too narrow, so it needn't be nearer the real one than the gap without.", "r²SCAN+rVV10 can choose the wrong magnetic order, or give one to a crystal that really has none."], "structure": {"cell": {"a": 14.032, "b": 8.509, "c": 7.542, "beta": 90.16}, "sites": [["Pa", "4e", 0, 0.1552, 0.25], ["I", "8f", 0.1229, 0.1205, 0.9139], ["I", "8f", 0.1321, 0.3798, 0.4041]], "relaxed_in": "r²SCAN+rVV10", "starting_structure": "a guess, made by putting other elements into another crystal's structure, and relaxing or resizing it with learned potentials"}, "values": {"is_altermagnet": false, "largest_spin_moment_within_a_sphere_μB": 1.01}, "ground_state": {"method": "r²SCAN+rVV10", "program": "dft", "energy_above_hull_meV_per_atom": 14, "magnetic_order": "antiferromagnetic"}, "notes_on_the_results": {"notes": ["In the calculated order, spins are opposed in all of the Pa–Pa pairs at 4.60 Å. The real crystal's pattern can be another.", "It isn't an altermagnet, since an inversion takes one spin's atoms to the other's, which makes the two spins' bands the same at every k-point. None of the orders that were searched is one.", "The remaining notes are on the crystal's structure and ground state.", "The crystal lies 14 meV per atom above another structure of this formula, one built by analogy with a form of ThI₄, in space group P2_1/c."]}}